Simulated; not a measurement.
{"formula": "AgAl3As2Te2", "space_group": "P-4m2", "property": "Raman spectrum", "method": {"name": "harmonic modes at Γ, from force constants by displacements in r²SCAN+rVV10, and Born charges and Raman tensors by perturbation theory in r²SCAN, with Placzek's formula for a powder's areas at 532 nm and 300 K, off resonance", "program": "The DFT code, with our own scripts for the modes, their symmetries and their areas", "known_error": "In our tests on 40 insulators, half of 110 measured Raman lines were met within 1.4%, and nine in ten within 7%; the line of largest area was the one that is measured strongest in 8 of 10 crystals (whose spectra we took from memory), and no efficiency was set against a measured one."}, "notes": ["Strongest means of largest area. Widths aren't calculated, and a narrow line may stand taller.", "Only a few kinds of bond are examined in naming a mode's motion, so it may also stretch others.", "Polar modes are given at their transverse frequencies, with only the Raman area that is scattered within about 15 cm⁻¹ of those. Their longitudinal and oblique waves scatter at other frequencies, and are left out of the lines, the total and the shares.", "Stability away from Γ wasn't calculated.", "The values leave out spin–orbit coupling.", "The remaining notes are on the crystal's structure and ground state.", "r²SCAN+rVV10 puts Cu's and Ag's filled d levels too high, so such a compound's gap is typically 0.6 to 1.1 eV too narrow, and can close."], "caution": "Some of these results are doubtful; see the notes after them.", "structure": {"cell": {"a": 4.123, "c": 12.369}, "sites": [["Ag", "1a", 0, 0, 0], ["Al", "1d", 0, 0, 0.5], ["Al", "2f", 0.5, 0.5, 0.2775], ["As", "2g", 0, 0.5, 0.3886], ["Te", "2g", 0, 0.5, 0.8522]], "relaxed_in": "r²SCAN+rVV10", "starting_structure": "a calculated one, made by putting other elements into a structure from the Materials Project or the Crystallography Open Database and relaxing it with the learned potential PET-OMat"}, "values": {"lines_allowed_by_symmetry": 14, "strongest_line_cm-1": 105, "strongest_line_percent_of_area": 35, "strongest_line_efficiency_1e-9_per_cm_per_sr": 1000, "total_efficiency_1e-9_per_cm_per_sr": 2900, "lines": [{"frequency_cm-1": 31, "symmetry": "E", "area_percent_of_strongest": null, "kinetic_energy_and_motion": "Te 40%, Ag 40%"}, {"frequency_cm-1": 68, "symmetry": "E", "area_percent_of_strongest": 16, "kinetic_energy_and_motion": "As 39%, Te 36%, Al 23%"}, {"frequency_cm-1": 97, "symmetry": "E", "area_percent_of_strongest": 2, "kinetic_energy_and_motion": "As 65%, Al 27%"}, {"frequency_cm-1": 105, "symmetry": "A1", "area_percent_of_strongest": 100, "kinetic_energy_and_motion": "Te 77%"}, {"frequency_cm-1": 110, "symmetry": "B2", "area_percent_of_strongest": "<1", "kinetic_energy_and_motion": "Ag 54%, As 36%"}, {"frequency_cm-1": 127, "symmetry": "E", "area_percent_of_strongest": 41, "kinetic_energy_and_motion": "Te 57%, Ag 40%"}, {"frequency_cm-1": 157, "symmetry": "B2", "area_percent_of_strongest": 1, "kinetic_energy_and_motion": "Te 51%, Ag 28%, As 17%"}, {"frequency_cm-1": 189, "symmetry": "A1", "area_percent_of_strongest": 26, "kinetic_energy_and_motion": "As 79%, Te 18%"}, {"frequency_cm-1": 295, "symmetry": "E", "area_percent_of_strongest": "<1", "kinetic_energy_and_motion": "Al 84%, Te 15%; stretches Al–Te"}, {"frequency_cm-1": 319, "symmetry": "E", "area_percent_of_strongest": 2, "kinetic_energy_and_motion": "Al 71%, As 29%; stretches Al–As"}, {"frequency_cm-1": 336, "symmetry": "E", "area_percent_of_strongest": 17, "kinetic_energy_and_motion": "Al 73%, As 27%; stretches Al–As"}, {"frequency_cm-1": 357, "symmetry": "B2", "area_percent_of_strongest": 5, "kinetic_energy_and_motion": "Al 78%, As 20%; stretches Al–As"}, {"frequency_cm-1": 376, "symmetry": "B2", "area_percent_of_strongest": 1, "kinetic_energy_and_motion": "Al 96%; stretches Al–As"}, {"frequency_cm-1": 380, "symmetry": "A1", "area_percent_of_strongest": 72, "kinetic_energy_and_motion": "Al 87%; stretches Al–Te and Al–As"}], "optical_modes_by_where_symmetry_allows_them": {"Raman": "3A1", "Raman and infrared": "4B2 + 7E"}, "mean_electronic_permittivity": 8.0}, "ground_state": {"method": "r²SCAN+rVV10", "program": "dft", "energy_above_hull_meV_per_atom": 32, "magnetic_order": "none"}, "notes_on_the_results": {"notes": ["Its lines under 50 cm⁻¹ aren't counted among the strongest, in the shares or in the efficiencies. They lie close to the laser's own line, and their areas go nearly as the inverse square of an unsure frequency. As calculated, and in percent of the strongest line above 50 cm⁻¹, the area is 20 at 31 cm⁻¹.", "The line at 380 cm⁻¹ is 72% as strong as the strongest, so the calculation's error could make them change places.", "In the vibration at 105 cm⁻¹, with the largest move of an atom taken as 0.1 Å, the first-order changes of length include +0.01 to +0.03 Å for Al–As (2.48 Å long) and −0.07 Å for Ag–Te (2.76 Å long).", "With a least direct gap of only 1.25 eV in r²SCAN+rVV10, the Raman strengths are rough, and in our test a gap of 1.2 eV gave ZnO the wrong strongest line. They grow fast as a gap narrows, so any error in the gap shows in them, and a laser of 2.33 eV that is near the real gap, or above it, gives other strengths, by resonance."]}, "run_times": {"this_property": ["r²SCAN+rVV10 finite-difference Γ-point phonons with their ground state (8 atoms, 128 k-points): 50 s on 16 vCPUs (AMD EPYC).", "r²SCAN DFPT permittivity and Born charges with their ground state (8 atoms, 128 k-points, 432-point k-mesh for the density and further k-points of its own for the field's response): 34 s on 16 vCPUs (AMD EPYC).", "r²SCAN DFPT Raman tensors and χ⁽²⁾ with their ground state (8 atoms, 72 k-points, 845-point k-mesh for the density and further k-points of its own for the field's response): 3.4 min on 16 vCPUs (AMD EPYC).", "Together these used 76 vCPU-minutes."]}}